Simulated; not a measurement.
{"formula": "K2Be2F7", "space_group": "C2/m", "property": "plasma frequency and Fermi velocity", "method": {"name": "r²SCAN", "program": "The DFT code and BoltzTraP2 26.3.1", "known_error": "In our tests on 28 metals, its plasma frequencies missed the measured ones by 13% in the median and were mostly too high, most of all in the magnets Fe and FeSn, at 1.7 and 2.6 times the measured."}, "notes": ["These are the figures of the magnetic order that is given, and can change much with that order.", "The remaining notes are on the crystal's structure and ground state.", "r²SCAN can give a metal moments that are too large, or that the real one lacks, and can choose the wrong order."], "caution": "Some of these results are doubtful; see the notes after them.", "structure": {"cell": {"a": 7.323, "b": 8.182, "c": 5.015, "beta": 94.93}, "sites": [["K", "4g", 0, 0.2507, 0], ["Be", "4i", 0.218, 0, 0.5294], ["F", "2c", 0, 0, 0.5], ["F", "4i", 0.2771, 0, 0.8235], ["F", "8j", 0.2143, 0.3565, 0.6362]], "relaxed_in": "r²SCAN", "starting_structure": "a calculated one from the Alexandria database"}, "values": {"plasma_frequency_eV": null, "rms_fermi_velocity_1e5_m_per_s": null, "resistivity_times_mean_free_path_1e-16_ohm_m2": null, "spin_polarisation_of_current_percent": null}, "ground_state": {"method": "r²SCAN", "program": "dft", "energy_above_hull_meV_per_atom": 69, "magnetic_order": "ferromagnetic", "kind_of_order_is_decided_in_this_method": false}, "notes_on_the_results": {"notes": ["The sums over the Fermi surface are at 300 K, without spin–orbit coupling. The plasma frequency is Drude's, unscreened. All electrons are taken to have one mean free path λ, which isn't calculated. Correlations that make electrons heavier are left out. The figures below failed a check, so they are only a guide, and aren't given as values.", "The plasma frequency is 1.81 eV along b and 0.01 across that direction, with a root mean square of 1.05. The root-mean-square velocity is 2.34 × 10⁵ m/s.", "The resistivity times λ is 39.8 × 10⁻¹⁶ Ω m² along b and over 100000 across that direction, with a harmonic mean of 119. A product of over 999 isn't given as a value, since it is only rough, and the k-mesh's noise can make it far too low.", "The mean plasma frequency is 0.00 eV for the majority spin and 1.05 eV for the minority spin, which add in squares. In these sums the two spins have 0.00 and 0.10 states per eV and atom. With one relaxation time, the current's spin polarisation is 100%, in favour of the minority spin.", "These figures aren't settled: between the two densest k-meshes that were used, the lowest, the middle and the highest plasma frequency differ by 0.01, 0.00 and 0.17 eV, and their root mean square by 9%.", "A plasma frequency under 0.2 eV may be mostly the k-mesh's noise.", "These figures fail our check of the slopes at some points, where the interpolated ones are about 26% too shallow.", "The remaining notes are on the crystal's structure and ground state.", "The magnetic order is undecided, since the lowest states are too close to rank with confidence.", "The crystal's carriers and moments are those of holes in its anions' p bands. A functional without exact exchange spreads such holes too far, and so can a hybrid on the same symmetric structure. A real crystal would probably trap them, on single anions or in bonds between two, and not be a magnetic metal."]}, "run_times": {"this_property": ["r²SCAN single point with band energies, 22 runs (11 atoms, 600 k-points, spin-polarised): from 19 s (bands at 846 k-points) to 57 s (bands at 320 k-points) on 16 vCPUs, summing to 14 min.", "BoltzTraP2, band interpolation and Boltzmann transport, 4 runs (11 atoms, 2 bands): from 3 s (152 irreducible k-points) to 62 s (3,014 irreducible k-points) on 4 vCPUs (AMD EPYC), summing to 74 s.", "BoltzTraP2, band interpolation and Boltzmann transport (11 atoms, 2 bands, 8,463 irreducible k-points): 2.8 min on 32 vCPUs (AMD EPYC).", "Together these used 5.2 vCPU-hours."]}}